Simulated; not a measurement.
{"formula": "NaLa2USe6", "space_group": "R3", "property": "band gap", "method": {"name": "HSE06, without phonons or spin–orbit coupling", "program": "dft", "known_error": "We have no test on such magnets, and in our tests on four magnetic dioxides of actinides HSE06 missed the measured gap by 0.3 eV on average."}, "notes": ["Whether the gap is direct is judged in the zone of the magnetic cell, which is twice as large as the crystal's primitive cell and folds its bands.", "Spin–orbit coupling, which is left out, splits a partly filled f shell, and may change this gap markedly.", "The remaining notes are on the crystal's structure and ground state.", "A partly filled 5f shell has several states in r²SCAN, and a calculation can end in one that is up to 0.1 eV per atom above the lowest, with another gap and another ranking of the magnetic orders.", "The ground state's moments on uranium are the spins alone, without the orbital moments that spin–orbit coupling brings. The real moments on uranium, and their order, may be quite different, or they may vanish.", "r²SCAN puts the filled 5f levels of uranium too high and the empty ones too low, so the real gap may be much wider than r²SCAN's.", "r²SCAN+rVV10 can choose the wrong magnetic order, or give one to a crystal that really has none."], "caution": "The crystal's structure or ground state is in some doubt; see the notes after the results.", "structure": {"cell": {"a": 7.42, "c": 19.136}, "sites": [["Na", "3a", 0, 0, 0], ["La", "3a", 0, 0, 0.2072], ["La", "3a", 0, 0, 0.7188], ["U", "3a", 0, 0, 0.5125], ["Se", "9b", 0.0104, 0.7178, 0.6028], ["Se", "9b", 0.0466, 0.3314, 0.1029]], "relaxed_in": "r²SCAN+rVV10", "starting_structure": "a calculated one from the Alexandria database"}, "values": {"band_gap_eV": 2.34, "gap_type": "direct", "least_direct_gap_eV": 2.34, "band_gap_with_spin_orbit_eV": null}, "ground_state": {"method": "r²SCAN+rVV10", "program": "dft", "energy_above_hull_meV_per_atom": 115, "band_gap_eV": 1.39, "band_gap_with_spin_orbit_eV": 1.19, "magnetic_order": "antiferromagnetic"}, "notes_on_the_results": {"notes": ["HSE06 with spin–orbit coupling isn't set up here for magnets. The change that the coupling makes in r²SCAN+rVV10 would leave a gap of 2.14 eV, but what it does to this partly filled shell there needn't hold in HSE06.", "The remaining notes are on the crystal's structure and ground state.", "The ground state's band edges weren't searched for again with spin–orbit coupling, so its gap with that may be too wide."]}, "run_times": {"this_property": ["HSE06 single point with band energies, 2 runs (20 atoms, 16 k-points, bands at 2 k-points, spin-polarised): 8.1 to 11 min each on 32 vCPUs (Intel Xeon).", "PBEsol+U single point, 2 runs (20 atoms, 4 k-points, spin-polarised): 21 s to 2.8 min each on 4 vCPUs (Intel Xeon).", "PBEsol+U search for the lowest filling of the orbitals (20 atoms, 4 k-points, spin-polarised, light settings): 36 s on 4 vCPUs (Intel Xeon).", "Together these used 11 vCPU-hours."]}}